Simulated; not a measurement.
{"formula": "LiEuAs", "space_group": "Pnma", "property": "Mössbauer parameters", "of": {"nucleus": "151Eu"}, "method": {"name": "r²SCAN", "program": "dft", "known_error": "In our tests its isomer shifts missed 26 measured ones by 1.3 mm/s on average, of a range of 14."}, "notes": ["The parameters are for atoms at rest. Velocities are for the γ ray of 21.54 keV. The coupling is eQVzz, for the ground level's tabulated quadrupole moment Q of +903 mb (Stone, IAEA, INDC(NDS)-0833, 2021).", "The isomer shift is against EuF₃, from the density at the nucleus by a straight line that is fitted to the measured shifts of 26 sites. It spreads the shifts of Eu(II) about half as widely again as they are measured. For Eu(III) it has held only in oxides and a fluoride. Beside Cl and Br, r²SCAN left that ion partly divalent, and its shift 4 mm/s too low. We haven't compared this nucleus's calculated couplings with measured ones.", "Spin–orbit coupling is left out, which can move the gradients at and beside Eu. In our tests it moved some heavy elements' by next to nothing, and Bi's in Bi₂Se₃ by over half.", "The gradients are those of the magnetic state, whose order, uneven filling of the orbitals or slight distortion can give a site a gradient or an asymmetry that the structure's symmetry forbids.", "In a metal, Eu that is really trivalent or of intermediate valence can come out too nearly divalent, with a shift that is several mm/s too low.", "The remaining notes are on the crystal's structure and ground state.", "r²SCAN can make the volume of a compound of divalent Eu 5% too small.", "r²SCAN can choose the wrong magnetic order in a metal."], "caution": "The crystal's structure or ground state is in some doubt; see the notes after the results.", "structure": {"cell": {"a": 7.44, "b": 4.443, "c": 7.951}, "sites": [["Li", "4c", 0.1569, 0.25, 0.072], ["Eu", "4c", 0.0095, 0.25, 0.7042], ["As", "4c", 0.2736, 0.25, 0.4039]], "relaxed_in": "r²SCAN", "starting_structure": "a calculated one from the Materials Project"}, "values": {"sites": {"Eu": {"isomer_shift_mm_per_s": -10.0, "quadrupole_coupling_mm_per_s": 7.79, "Vzz_1e21_V_per_m2": 6.2, "asymmetry": 0.1, "Vzz_axis": "at 18° to its shortest bond (to As)"}}}, "ground_state": {"method": "r²SCAN", "program": "dft", "energy_above_hull_meV_per_atom": 0, "magnetic_order": "ferromagnetic"}, "notes_on_the_results": {"notes": ["No hyperfine field is given, since in our tests at Eu and Gd its contact part was 3 to 8 times the whole measured field.", "The remaining notes are on the crystal's structure and ground state.", "r²SCAN puts europium's filled 4f states too high, which often closes a gap, and then makes its magnetic order unreliable. In that functional the crystal's electrons nearly fill whole bands, so the real one may well be a semiconductor."]}, "run_times": {"this_property": ["r²SCAN single point with electric field gradients, 2 runs (12 atoms, spin-polarised): 47 s (350 k-points) and 79 s (672 k-points) on 16 vCPUs (AMD EPYC)."]}}